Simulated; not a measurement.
{"material": "amorphous La₀.₇Lu₀.₃O₁.₀₉N₀.₂₇ on 4H-SiC", "family": "amorphous insulators on GaN and silicon carbide", "design": {"channel": "4H-SiC", "host": "La", "guest": "Lu", "share": 0.3, "nitrogen": 0.2}, "what": "one periodic stack of amorphous La₀.₇Lu₀.₃O₁.₀₉N₀.₂₇ and 4H-SiC(0001), with two interfaces", "formula": "La25Lu11C120H24N12O48Si120", "method": "Quenched from the melt with the learned potential PET-MAD, and partly relaxed in r²SCAN with the channel's inner planes held. The barriers use this stack's line-up, HSE06 edges for the channel, and dielectric-dependent PBE0 edges for the vibrating glass. The channel is two mirrored halves, whose backs are capped with hydrogen and face each other across a gap.", "check_against_measurements": {"summary": "Barriers for holes were compared with 18 photoemission values from three groups, mostly of simple oxides on GaN. A change of insulator within one group's values was 0.63 eV off, against 1.03 eV for predicting no change, but among the metal oxides alone it was hardly better than predicting no change. Barriers for electrons failed the same check (1.6 eV off, no better than no change), and oxynitrides, the interface's own dipole and the other properties are unchecked.", "properties": {"barrier for holes": {"bar": "missed, with an error in a change of 0.63 eV, where 0.5 was allowed and predicting no change gives 1.03", "least_change_taken_as_resolved": "0.65 eV"}}, "failed": {"barrier for electrons": "an error in a change of 1.63 eV, against a bar of 0.50 and 1.60 for predicting no change"}}, "known_limit": "Against 12 measured cases on GaN and SiC, ten of this method's conduction edges were within about 0.8 eV, as often high as low. MgO's was about 3 eV too low, and that of an oxide of Al and Ti 1.5 eV too high. So a change in the barrier for electrons between insulators was no better than predicting none.", "caveats": ["By our own rule, a cell is partly crystallised if its cations' strongest Bragg peak is over half a perfect crystal's. Glassy ones have 0.15 to 0.4 of it, and some lie between.", "The hybrid's gaps of these glasses can miss those of real films by about 2 eV either way. Silica's is 9.9 eV against a measured 8.9 (Afanas'ev and Stesmans, 2000), and MgO's barriers on GaN are 2.3 eV for holes and 0.1 for electrons, against a measured 1.2 and 2.8 (Supardan and colleagues, 2019)."], "caution": "Some of these results are doubtful; see the notes after them.", "quench_ps": 13.8, "partly_crystallised": false, "strongest_bragg_peak_of_the_cations": 0.48, "barriers_ev": {"electrons": 0.337, "holes": 0.024}, "r2scan_gap_at_one_k_point_ev": 1.007, "largest_force_left_ev_angstrom": 0.248, "structure_from_learned_potential": {"lattice_angstrom": [[9.228, 5.328, 0.0], [-9.228, 5.328, 0.0], [0.0, 0.0, 45.86]], "sites_fractional": [["Si", 0.9966, 0.5016, 0.5992], ["Si", 0.1675, 0.8333, 0.5936], ["Si", 0.0074, 0.998, 0.5983], ["Si", 0.1697, 0.3335, 0.6012], ["Si", 0.3332, 0.6675, 0.5977], ["Si", 0.3373, 0.1711, 0.5983], ["Si", 0.5012, 0.5083, 0.5982], ["Si", 0.6703, 0.836, 0.5923], ["Si", 0.5023, 0.0036, 0.5978], ["Si", 0.6667, 0.3376, 0.5986], ["Si", 0.8336, 0.6691, 0.5979], ["Si", 0.8337, 0.1658, 0.6014], ["C", 0.1659, 0.6646, 0.5837], ["C", 0.3357, 0.0015, 0.5833], ["C", 0.1685, 0.1678, 0.5842], ["C", 0.3324, 0.5014, 0.5843], ["C", 0.5012, 0.8351, 0.5838], ["C", 0.5023, 0.3397, 0.584], ["C", 0.6687, 0.6692, 0.5829], ["C", 0.839, 0.0026, 0.5845], ["C", 0.6689, 0.1693, 0.5849], ["C", 0.8335, 0.5023, 0.584], ["C", 0.0004, 0.8322, 0.5829], ["C", 0.0003, 0.3345, 0.5862], ["Si", 0.1659, 0.6655, 0.5425], ["Si", 0.3336, 0.0005, 0.5424], ["Si", 0.167, 0.1675, 0.5434], ["Si", 0.3323, 0.4992, 0.5432], ["Si", 0.5001, 0.8335, 0.5422], ["Si", 0.5002, 0.3345, 0.5431], ["Si", 0.6668, 0.6664, 0.542], ["Si", 0.835, 0.0014, 0.5428], ["Si", 0.6675, 0.1678, 0.5435], ["Si", 0.8332, 0.4998, 0.543], ["Si", 0.0003, 0.8333, 0.5421], ["Si", 0.9998, 0.3334, 0.5442], ["C", 0.1667, 0.5, 0.5291], ["C", 0.3333, 0.8333, 0.5291], ["C", 0.1667, 1.0, 0.5291], ["C", 0.3333, 0.3333, 0.5291], ["C", 0.5, 0.6667, 0.5291], ["C", 0.5, 0.1667, 0.5291], ["C", 0.6667, 0.5, 0.5291], ["C", 0.8333, 0.8333, 0.5291], ["C", 0.6667, 1.0, 0.5291], ["C", 0.8333, 0.3333, 0.5291], ["C", 0.0, 0.6667, 0.5291], ["C", 0.0, 0.1667, 0.5291], ["Si", 0.1667, 0.5, 0.4878], ["Si", 0.3333, 0.8333, 0.4878], ["Si", 0.1667, 1.0, 0.4878], ["Si", 0.3333, 0.3333, 0.4878], ["Si", 0.5, 0.6667, 0.4878], ["Si", 0.5, 0.1667, 0.4878], ["Si", 0.6667, 0.5, 0.4878], ["Si", 0.8333, 0.8333, 0.4878], ["Si", 0.6667, 1.0, 0.4878], ["Si", 0.8333, 0.3333, 0.4878], ["Si", 0.0, 0.6667, 0.4878], ["Si", 0.0, 0.1667, 0.4878], ["C", 0.1667, 0.6667, 0.474], ["C", 0.3333, 0.0, 0.474], ["C", 0.1667, 0.1667, 0.474], ["C", 0.3333, 0.5, 0.474], ["C", 0.5, 0.8333, 0.474], ["C", 0.5, 0.3333, 0.474], ["C", 0.6667, 0.6667, 0.474], ["C", 0.8333, 0.0, 0.474], ["C", 0.6667, 0.1667, 0.474], ["C", 0.8333, 0.5, 0.474], ["C", 0.0, 0.8333, 0.474], ["C", 0.0, 0.3333, 0.474], ["Si", 0.1667, 0.6667, 0.4328], ["Si", 0.3333, 0.0, 0.4328], ["Si", 0.1667, 0.1667, 0.4328], ["Si", 0.3333, 0.5, 0.4328], ["Si", 0.5, 0.8333, 0.4328], ["Si", 0.5, 0.3333, 0.4328], ["Si", 0.6667, 0.6667, 0.4328], ["Si", 0.8333, 0.0, 0.4328], ["Si", 0.6667, 0.1667, 0.4328], ["Si", 0.8333, 0.5, 0.4328], ["Si", 0.0, 0.8333, 0.4328], ["Si", 0.0, 0.3333, 0.4328], ["C", 1.0, 0.5, 0.4192], ["C", 0.1667, 0.8333, 0.4192], ["C", 0.0, 0.0, 0.4192], ["C", 0.1667, 0.3333, 0.4192], ["C", 0.3333, 0.6667, 0.4192], ["C", 0.3333, 0.1667, 0.4192], ["C", 0.5, 0.5, 0.4192], ["C", 0.6667, 0.8333, 0.4192], ["C", 0.5, 1.0, 0.4192], ["C", 0.6667, 0.3333, 0.4192], ["C", 0.8333, 0.6667, 0.4192], ["C", 0.8333, 0.1667, 0.4192], ["Si", 1.0, 0.5, 0.378], ["Si", 0.1667, 0.8333, 0.378], ["Si", 0.0, 0.0, 0.378], ["Si", 0.1667, 0.3333, 0.378], ["Si", 0.3333, 0.6667, 0.378], ["Si", 0.3333, 0.1667, 0.378], ["Si", 0.5, 0.5, 0.378], ["Si", 0.6667, 0.8333, 0.378], ["Si", 0.5, 1.0, 0.378], ["Si", 0.6667, 0.3333, 0.378], ["Si", 0.8333, 0.6667, 0.378], ["Si", 0.8333, 0.1667, 0.378], ["C", 0.1667, 0.6667, 0.3642], ["C", 0.3333, 0.0, 0.3642], ["C", 0.1667, 0.1667, 0.3642], ["C", 0.3333, 0.5, 0.3642], ["C", 0.5, 0.8333, 0.3642], ["C", 0.5, 0.3333, 0.3642], ["C", 0.6667, 0.6667, 0.3642], ["C", 0.8333, 0.0, 0.3642], ["C", 0.6667, 0.1667, 0.3642], ["C", 0.8333, 0.5, 0.3642], ["C", 0.0, 0.8333, 0.3642], ["C", 0.0, 0.3333, 0.3642], ["H", 0.1667, 0.6667, 0.3409], ["H", 0.3333, 0.0, 0.3409], ["H", 0.1667, 0.1667, 0.3409], ["H", 0.3333, 0.5, 0.3409], ["H", 0.5, 0.8333, 0.3409], ["H", 0.5, 0.3333, 0.3409], ["H", 0.6667, 0.6667, 0.3409], ["H", 0.8333, 0.0, 0.3409], ["H", 0.6667, 0.1667, 0.3409], ["H", 0.8333, 0.5, 0.3409], ["H", 0.0, 0.8333, 0.3409], ["H", 0.0, 0.3333, 0.3409], ["Si", 0.0018, 0.5006, 0.9976], ["Si", 0.1693, 0.8353, 0.9971], ["Si", 0.9962, 0.9963, 0.0003], ["Si", 0.1642, 0.3271, 0.0001], ["Si", 0.3284, 0.6589, 0.0009], ["Si", 0.3345, 0.1681, 0.0052], ["Si", 0.4964, 0.4984, 0.9993], ["Si", 0.6633, 0.8352, 0.9972], ["Si", 0.5023, 0.0134, 0.9997], ["Si", 0.6689, 0.3403, 0.0006], ["Si", 0.8315, 0.6684, 0.9983], ["Si", 0.8301, 0.1721, 0.9999], ["C", 0.1656, 0.6671, 0.0129], ["C", 0.3326, 0.9995, 0.0145], ["C", 0.1631, 0.1626, 0.0147], ["C", 0.3305, 0.495, 0.0144], ["C", 0.4971, 0.8364, 0.0116], ["C", 0.501, 0.3365, 0.0147], ["C", 0.6642, 0.6686, 0.0124], ["C", 0.83, 0.0012, 0.0126], ["C", 0.6669, 0.1723, 0.0146], ["C", 0.8371, 0.5047, 0.013], ["C", 0.0001, 0.8322, 0.0129], ["C", 0.0004, 0.3345, 0.0132], ["Si", 0.1658, 0.6667, 0.0542], ["Si", 0.333, 0.9993, 0.0553], ["Si", 0.166, 0.1659, 0.0556], ["Si", 0.3328, 0.499, 0.0551], ["Si", 0.4998, 0.8342, 0.054], ["Si", 0.5003, 0.3341, 0.0555], ["Si", 0.6664, 0.6675, 0.0541], ["Si", 0.8323, 0.9997, 0.0543], ["Si", 0.6668, 0.1676, 0.0552], ["Si", 0.8348, 0.5014, 0.0543], ["Si", 0.0, 0.8325, 0.0543], ["Si", 0.0001, 0.3341, 0.0545], ["C", 0.1667, 0.5, 0.0685], ["C", 0.3333, 0.8333, 0.0685], ["C", 0.1667, 1.0, 0.0685], ["C", 0.3333, 0.3333, 0.0685], ["C", 0.5, 0.6667, 0.0685], ["C", 0.5, 0.1667, 0.0685], ["C", 0.6667, 0.5, 0.0685], ["C", 0.8333, 0.8333, 0.0685], ["C", 0.6667, 1.0, 0.0685], ["C", 0.8333, 0.3333, 0.0685], ["C", 0.0, 0.6667, 0.0685], ["C", 0.0, 0.1667, 0.0685], ["Si", 0.1667, 0.5, 0.1098], ["Si", 0.3333, 0.8333, 0.1098], ["Si", 0.1667, 1.0, 0.1098], ["Si", 0.3333, 0.3333, 0.1098], ["Si", 0.5, 0.6667, 0.1098], ["Si", 0.5, 0.1667, 0.1098], ["Si", 0.6667, 0.5, 0.1098], ["Si", 0.8333, 0.8333, 0.1098], ["Si", 0.6667, 1.0, 0.1098], ["Si", 0.8333, 0.3333, 0.1098], ["Si", 0.0, 0.6667, 0.1098], ["Si", 0.0, 0.1667, 0.1098], ["C", 0.1667, 0.6667, 0.1236], ["C", 0.3333, 0.0, 0.1236], ["C", 0.1667, 0.1667, 0.1236], ["C", 0.3333, 0.5, 0.1236], ["C", 0.5, 0.8333, 0.1236], ["C", 0.5, 0.3333, 0.1236], ["C", 0.6667, 0.6667, 0.1236], ["C", 0.8333, 0.0, 0.1236], ["C", 0.6667, 0.1667, 0.1236], ["C", 0.8333, 0.5, 0.1236], ["C", 0.0, 0.8333, 0.1236], ["C", 0.0, 0.3333, 0.1236], ["Si", 0.1667, 0.6667, 0.1647], ["Si", 0.3333, 0.0, 0.1647], ["Si", 0.1667, 0.1667, 0.1647], ["Si", 0.3333, 0.5, 0.1647], ["Si", 0.5, 0.8333, 0.1647], ["Si", 0.5, 0.3333, 0.1647], ["Si", 0.6667, 0.6667, 0.1647], ["Si", 0.8333, 0.0, 0.1647], ["Si", 0.6667, 0.1667, 0.1647], ["Si", 0.8333, 0.5, 0.1647], ["Si", 0.0, 0.8333, 0.1647], ["Si", 0.0, 0.3333, 0.1647], ["C", 1.0, 0.5, 0.1783], ["C", 0.1667, 0.8333, 0.1783], ["C", 0.0, 0.0, 0.1783], ["C", 0.1667, 0.3333, 0.1783], ["C", 0.3333, 0.6667, 0.1783], ["C", 0.3333, 0.1667, 0.1783], ["C", 0.5, 0.5, 0.1783], ["C", 0.6667, 0.8333, 0.1783], ["C", 0.5, 1.0, 0.1783], ["C", 0.6667, 0.3333, 0.1783], ["C", 0.8333, 0.6667, 0.1783], ["C", 0.8333, 0.1667, 0.1783], ["Si", 1.0, 0.5, 0.2196], ["Si", 0.1667, 0.8333, 0.2196], ["Si", 0.0, 0.0, 0.2196], ["Si", 0.1667, 0.3333, 0.2196], ["Si", 0.3333, 0.6667, 0.2196], ["Si", 0.3333, 0.1667, 0.2196], ["Si", 0.5, 0.5, 0.2196], ["Si", 0.6667, 0.8333, 0.2196], ["Si", 0.5, 1.0, 0.2196], ["Si", 0.6667, 0.3333, 0.2196], ["Si", 0.8333, 0.6667, 0.2196], ["Si", 0.8333, 0.1667, 0.2196], ["C", 0.1667, 0.6667, 0.2334], ["C", 0.3333, 0.0, 0.2334], ["C", 0.1667, 0.1667, 0.2334], ["C", 0.3333, 0.5, 0.2334], ["C", 0.5, 0.8333, 0.2334], ["C", 0.5, 0.3333, 0.2334], ["C", 0.6667, 0.6667, 0.2334], ["C", 0.8333, 0.0, 0.2334], ["C", 0.6667, 0.1667, 0.2334], ["C", 0.8333, 0.5, 0.2334], ["C", 0.0, 0.8333, 0.2334], ["C", 0.0, 0.3333, 0.2334], ["H", 0.1667, 0.6667, 0.2567], ["H", 0.3333, 0.0, 0.2567], ["H", 0.1667, 0.1667, 0.2567], ["H", 0.3333, 0.5, 0.2567], ["H", 0.5, 0.8333, 0.2567], ["H", 0.5, 0.3333, 0.2567], ["H", 0.6667, 0.6667, 0.2567], ["H", 0.8333, 0.0, 0.2567], ["H", 0.6667, 0.1667, 0.2567], ["H", 0.8333, 0.5, 0.2567], ["H", 0.0, 0.8333, 0.2567], ["H", 0.0, 0.3333, 0.2567], ["O", 0.0524, 0.5701, 0.7745], ["La", 0.6239, 0.6327, 0.9283], ["O", 0.0908, 0.2673, 0.9034], ["O", 0.6374, 0.8314, 0.708], ["O", 0.3766, 0.8188, 0.7485], ["N", 0.9424, 0.4839, 0.8506], ["O", 0.2574, 0.2498, 0.7849], ["Lu", 0.6609, 0.9858, 0.8701], ["La", 0.9934, 0.6736, 0.928], ["O", 0.7383, 0.4703, 0.8033], ["O", 0.4482, 0.9156, 0.8908], ["La", 0.968, 0.9564, 0.8628], ["O", 0.6666, 0.9288, 0.7823], ["O", 0.215, 0.7924, 0.8325], ["N", 0.9596, 0.1101, 0.7058], ["Lu", 0.0337, 0.9457, 0.7151], ["La", 0.8752, 0.0693, 0.9323], ["O", 0.9819, 0.4734, 0.7037], ["La", 0.3349, 0.0218, 0.865], ["Lu", 0.8734, 0.5817, 0.6666], ["O", 0.9985, 0.9978, 0.9646], ["Lu", 0.0066, 0.138, 0.6586], ["O", 0.9141, 0.7964, 0.8233], ["N", 0.6853, 0.4295, 0.6922], ["La", 0.7054, 0.2187, 0.6716], ["La", 0.1885, 0.4198, 0.793], ["O", 0.1772, 0.6383, 0.9106], ["La", 0.4641, 0.0679, 0.7368], ["N", 0.3492, 0.1676, 0.6345], ["La", 0.2738, 0.9658, 0.6594], ["Lu", 0.968, 0.3029, 0.8672], ["O", 0.1012, 0.9184, 0.9009], ["O", 0.9951, 0.5197, 0.6351], ["N", 0.8596, 0.1006, 0.8422], ["O", 0.5373, 0.4774, 0.8433], ["N", 0.1764, 0.3329, 0.6382], ["Lu", 0.9932, 0.2989, 0.7293], ["O", 0.6669, 0.3562, 0.9659], ["La", 0.5371, 0.8345, 0.6644], ["O", 0.3326, 0.6812, 0.633], ["O", 0.7535, 0.8814, 0.8949], ["La", 0.2216, 0.0807, 0.9411], ["O", 0.4899, 0.0198, 0.6883], ["La", 0.2734, 0.657, 0.8655], ["La", 0.399, 0.8338, 0.9381], ["O", 0.3324, 0.698, 0.6939], ["O", 0.5004, 0.3115, 0.7492], ["O", 0.3215, 0.6325, 0.9656], ["Lu", 0.2823, 0.243, 0.7373], ["O", 0.6712, 0.3496, 0.634], ["Lu", 0.1868, 0.4634, 0.9345], ["O", 0.2067, 0.1223, 0.8451], ["O", 0.1598, 0.3024, 0.9649], ["La", 0.7561, 0.4358, 0.7394], ["O", 0.4884, 0.4887, 0.9641], ["O", 0.8821, 0.874, 0.7506], ["O", 0.5218, 0.8068, 0.8412], ["O", 0.1934, 0.424, 0.8468], ["O", 0.8273, 0.6728, 0.9626], ["N", 0.2352, 0.4207, 0.731], ["O", 0.013, 0.5008, 0.9617], ["La", 0.1473, 0.6982, 0.7305], ["O", 0.5104, 0.538, 0.6329], ["O", 0.0352, 0.7716, 0.6916], ["O", 0.7803, 0.1799, 0.8984], ["O", 0.2599, 0.1316, 0.6949], ["La", 0.6342, 0.7013, 0.8147], ["N", 0.7404, 0.2074, 0.7383], ["Lu", 0.771, 0.9861, 0.7386], ["La", 0.4828, 0.292, 0.8023], ["O", 0.9701, 0.192, 0.7717], ["O", 0.5077, 0.0907, 0.7905], ["La", 0.4078, 0.8385, 0.798], ["La", 0.4547, 0.3569, 0.6651], ["Lu", 0.7144, 0.4307, 0.8563], ["O", 0.5042, 0.0439, 0.9643], ["O", 0.8297, 0.6782, 0.6325], ["La", 0.3319, 0.352, 0.8744], ["O", 0.5719, 0.2054, 0.8504], ["N", 0.186, 0.8502, 0.9599], ["O", 0.0157, 0.9823, 0.6334], ["O", 0.8158, 0.181, 0.9648], ["La", 0.0497, 0.0078, 0.7877], ["La", 0.1681, 0.5077, 0.667], ["La", 0.764, 0.1642, 0.7979], ["O", 0.6577, 0.8392, 0.9611], ["La", 0.6365, 0.2519, 0.9246], ["O", 0.3962, 0.1945, 0.9052], ["La", 0.4526, 0.6454, 0.7357], ["Lu", 0.9799, 0.6281, 0.8146], ["N", 0.4248, 0.6139, 0.7877], ["O", 0.4967, 0.995, 0.633], ["N", 0.1888, 0.9918, 0.7498], ["O", 0.3843, 0.552, 0.9051], ["O", 0.7187, 0.4934, 0.902], ["N", 0.8286, 0.1465, 0.6383]]}, "structure_after_r2scan": {"lattice_angstrom": [[9.228, 5.328, 0.0], [-9.228, 5.328, 0.0], [0.0, 0.0, 45.86]], "sites_fractional": [["Si", 0.9949, 0.5026, 0.5989], ["Si", 0.1672, 0.8329, 0.5882], ["Si", 0.0076, 0.0008, 0.5985], ["Si", 0.1672, 0.3324, 0.602], ["Si", 0.3314, 0.6639, 0.5982], ["Si", 0.3386, 0.1734, 0.5997], ["Si", 0.5004, 0.5065, 0.5985], ["Si", 0.6706, 0.8357, 0.59], ["Si", 0.5026, 0.0036, 0.5984], ["Si", 0.6696, 0.3396, 0.5981], ["Si", 0.8333, 0.6688, 0.5977], ["Si", 0.8319, 0.1671, 0.6026], ["C", 0.1665, 0.6653, 0.5836], ["C", 0.3351, 0.0017, 0.584], ["C", 0.1692, 0.1686, 0.5847], ["C", 0.3314, 0.4997, 0.5845], ["C", 0.5005, 0.834, 0.5845], ["C", 0.5026, 0.3392, 0.5844], ["C", 0.6681, 0.6685, 0.5829], ["C", 0.8386, 0.0033, 0.5851], ["C", 0.6675, 0.1688, 0.585], ["C", 0.8339, 0.5041, 0.5832], ["C", 0.0005, 0.8338, 0.5829], ["C", 0.9992, 0.335, 0.5866], ["Si", 0.1659, 0.6646, 0.5419], ["Si", 0.3341, 0.0016, 0.5421], ["Si", 0.1676, 0.1682, 0.5438], ["Si", 0.3321, 0.4985, 0.5436], ["Si", 0.5, 0.8331, 0.5423], ["Si", 0.4997, 0.3345, 0.5435], ["Si", 0.6663, 0.6655, 0.5419], ["Si", 0.8352, 0.0021, 0.5428], ["Si", 0.6678, 0.1678, 0.5438], ["Si", 0.8331, 0.4998, 0.5429], ["Si", 0.9996, 0.8334, 0.5416], ["Si", 0.9991, 0.3332, 0.5446], ["C", 0.1667, 0.5, 0.5291], ["C", 0.3333, 0.8333, 0.5291], ["C", 0.1667, 1.0, 0.5291], ["C", 0.3333, 0.3333, 0.5291], ["C", 0.5, 0.6667, 0.5291], ["C", 0.5, 0.1667, 0.5291], ["C", 0.6667, 0.5, 0.5291], ["C", 0.8333, 0.8333, 0.5291], ["C", 0.6667, 1.0, 0.5291], ["C", 0.8333, 0.3333, 0.5291], ["C", 0.0, 0.6667, 0.5291], ["C", 0.0, 0.1667, 0.5291], ["Si", 0.1667, 0.5, 0.4878], ["Si", 0.3333, 0.8333, 0.4878], ["Si", 0.1667, 1.0, 0.4878], ["Si", 0.3333, 0.3333, 0.4878], ["Si", 0.5, 0.6667, 0.4878], ["Si", 0.5, 0.1667, 0.4878], ["Si", 0.6667, 0.5, 0.4878], ["Si", 0.8333, 0.8333, 0.4878], ["Si", 0.6667, 1.0, 0.4878], ["Si", 0.8333, 0.3333, 0.4878], ["Si", 0.0, 0.6667, 0.4878], ["Si", 0.0, 0.1667, 0.4878], ["C", 0.1667, 0.6667, 0.474], ["C", 0.3333, 0.0, 0.474], ["C", 0.1667, 0.1667, 0.474], ["C", 0.3333, 0.5, 0.474], ["C", 0.5, 0.8333, 0.474], ["C", 0.5, 0.3333, 0.474], ["C", 0.6667, 0.6667, 0.474], ["C", 0.8333, 0.0, 0.474], ["C", 0.6667, 0.1667, 0.474], ["C", 0.8333, 0.5, 0.474], ["C", 0.0, 0.8333, 0.474], ["C", 0.0, 0.3333, 0.474], ["Si", 0.1667, 0.6667, 0.4328], ["Si", 0.3333, 0.0, 0.4328], ["Si", 0.1667, 0.1667, 0.4328], ["Si", 0.3333, 0.5, 0.4328], ["Si", 0.5, 0.8333, 0.4328], ["Si", 0.5, 0.3333, 0.4328], ["Si", 0.6667, 0.6667, 0.4328], ["Si", 0.8333, 0.0, 0.4328], ["Si", 0.6667, 0.1667, 0.4328], ["Si", 0.8333, 0.5, 0.4328], ["Si", 0.0, 0.8333, 0.4328], ["Si", 0.0, 0.3333, 0.4328], ["C", 1.0, 0.5, 0.4192], ["C", 0.1667, 0.8333, 0.4192], ["C", 0.0, 0.0, 0.4192], ["C", 0.1667, 0.3333, 0.4192], ["C", 0.3333, 0.6667, 0.4192], ["C", 0.3333, 0.1667, 0.4192], ["C", 0.5, 0.5, 0.4192], ["C", 0.6667, 0.8333, 0.4192], ["C", 0.5, 1.0, 0.4192], ["C", 0.6667, 0.3333, 0.4192], ["C", 0.8333, 0.6667, 0.4192], ["C", 0.8333, 0.1667, 0.4192], ["Si", 1.0, 0.5, 0.378], ["Si", 0.1667, 0.8333, 0.378], ["Si", 0.0, 0.0, 0.378], ["Si", 0.1667, 0.3333, 0.378], ["Si", 0.3333, 0.6667, 0.378], ["Si", 0.3333, 0.1667, 0.378], ["Si", 0.5, 0.5, 0.378], ["Si", 0.6667, 0.8333, 0.378], ["Si", 0.5, 1.0, 0.378], ["Si", 0.6667, 0.3333, 0.378], ["Si", 0.8333, 0.6667, 0.378], ["Si", 0.8333, 0.1667, 0.378], ["C", 0.1667, 0.6667, 0.3642], ["C", 0.3333, 0.0, 0.3642], ["C", 0.1667, 0.1667, 0.3642], ["C", 0.3333, 0.5, 0.3642], ["C", 0.5, 0.8333, 0.3642], ["C", 0.5, 0.3333, 0.3642], ["C", 0.6667, 0.6667, 0.3642], ["C", 0.8333, 0.0, 0.3642], ["C", 0.6667, 0.1667, 0.3642], ["C", 0.8333, 0.5, 0.3642], ["C", 0.0, 0.8333, 0.3642], ["C", 0.0, 0.3333, 0.3642], ["H", 0.1667, 0.6667, 0.3409], ["H", 0.3333, 0.0, 0.3409], ["H", 0.1667, 0.1667, 0.3409], ["H", 0.3333, 0.5, 0.3409], ["H", 0.5, 0.8333, 0.3409], ["H", 0.5, 0.3333, 0.3409], ["H", 0.6667, 0.6667, 0.3409], ["H", 0.8333, 0.0, 0.3409], ["H", 0.6667, 0.1667, 0.3409], ["H", 0.8333, 0.5, 0.3409], ["H", 0.0, 0.8333, 0.3409], ["H", 0.0, 0.3333, 0.3409], ["Si", 0.0006, 0.4968, 0.9978], ["Si", 0.1665, 0.8274, 0.9976], ["Si", 0.999, 0.9937, 0.0001], ["Si", 0.1628, 0.3268, 0.0006], ["Si", 0.3273, 0.6567, 0.0011], ["Si", 0.3339, 0.1684, 0.0103], ["Si", 0.4955, 0.4983, 0.999], ["Si", 0.6633, 0.8324, 0.9969], ["Si", 0.5014, 0.0115, 0.9992], ["Si", 0.6684, 0.3376, 0.0002], ["Si", 0.8317, 0.6657, 0.9982], ["Si", 0.8294, 0.1686, 0.9992], ["C", 0.1647, 0.6632, 0.0136], ["C", 0.3309, 0.9988, 0.0139], ["C", 0.1635, 0.1621, 0.015], ["C", 0.3304, 0.4938, 0.0147], ["C", 0.4968, 0.8353, 0.0112], ["C", 0.5008, 0.3356, 0.0145], ["C", 0.6642, 0.6666, 0.0122], ["C", 0.8316, 0.9991, 0.0119], ["C", 0.6661, 0.1698, 0.0142], ["C", 0.8357, 0.5017, 0.0129], ["C", 0.9997, 0.8292, 0.0131], ["C", 0.9981, 0.3311, 0.0134], ["Si", 0.165, 0.6655, 0.0544], ["Si", 0.3324, 0.9986, 0.0558], ["Si", 0.1653, 0.1658, 0.0563], ["Si", 0.3327, 0.4991, 0.0551], ["Si", 0.5001, 0.8341, 0.0538], ["Si", 0.501, 0.3348, 0.056], ["Si", 0.6663, 0.6673, 0.0538], ["Si", 0.8324, 0.999, 0.0539], ["Si", 0.6672, 0.1673, 0.0548], ["Si", 0.8348, 0.5006, 0.0541], ["Si", 0.9994, 0.8313, 0.0542], ["Si", 0.9995, 0.3337, 0.0544], ["C", 0.1667, 0.5, 0.0685], ["C", 0.3333, 0.8333, 0.0685], ["C", 0.1667, 1.0, 0.0685], ["C", 0.3333, 0.3333, 0.0685], ["C", 0.5, 0.6667, 0.0685], ["C", 0.5, 0.1667, 0.0685], ["C", 0.6667, 0.5, 0.0685], ["C", 0.8333, 0.8333, 0.0685], ["C", 0.6667, 1.0, 0.0685], ["C", 0.8333, 0.3333, 0.0685], ["C", 0.0, 0.6667, 0.0685], ["C", 0.0, 0.1667, 0.0685], ["Si", 0.1667, 0.5, 0.1098], ["Si", 0.3333, 0.8333, 0.1098], ["Si", 0.1667, 1.0, 0.1098], ["Si", 0.3333, 0.3333, 0.1098], ["Si", 0.5, 0.6667, 0.1098], ["Si", 0.5, 0.1667, 0.1098], ["Si", 0.6667, 0.5, 0.1098], ["Si", 0.8333, 0.8333, 0.1098], ["Si", 0.6667, 1.0, 0.1098], ["Si", 0.8333, 0.3333, 0.1098], ["Si", 0.0, 0.6667, 0.1098], ["Si", 0.0, 0.1667, 0.1098], ["C", 0.1667, 0.6667, 0.1236], ["C", 0.3333, 0.0, 0.1236], ["C", 0.1667, 0.1667, 0.1236], ["C", 0.3333, 0.5, 0.1236], ["C", 0.5, 0.8333, 0.1236], ["C", 0.5, 0.3333, 0.1236], ["C", 0.6667, 0.6667, 0.1236], ["C", 0.8333, 0.0, 0.1236], ["C", 0.6667, 0.1667, 0.1236], ["C", 0.8333, 0.5, 0.1236], ["C", 0.0, 0.8333, 0.1236], ["C", 0.0, 0.3333, 0.1236], ["Si", 0.1667, 0.6667, 0.1647], ["Si", 0.3333, 0.0, 0.1647], ["Si", 0.1667, 0.1667, 0.1647], ["Si", 0.3333, 0.5, 0.1647], ["Si", 0.5, 0.8333, 0.1647], ["Si", 0.5, 0.3333, 0.1647], ["Si", 0.6667, 0.6667, 0.1647], ["Si", 0.8333, 0.0, 0.1647], ["Si", 0.6667, 0.1667, 0.1647], ["Si", 0.8333, 0.5, 0.1647], ["Si", 0.0, 0.8333, 0.1647], ["Si", 0.0, 0.3333, 0.1647], ["C", 1.0, 0.5, 0.1783], ["C", 0.1667, 0.8333, 0.1783], ["C", 0.0, 0.0, 0.1783], ["C", 0.1667, 0.3333, 0.1783], ["C", 0.3333, 0.6667, 0.1783], ["C", 0.3333, 0.1667, 0.1783], ["C", 0.5, 0.5, 0.1783], ["C", 0.6667, 0.8333, 0.1783], ["C", 0.5, 1.0, 0.1783], ["C", 0.6667, 0.3333, 0.1783], ["C", 0.8333, 0.6667, 0.1783], ["C", 0.8333, 0.1667, 0.1783], ["Si", 1.0, 0.5, 0.2196], ["Si", 0.1667, 0.8333, 0.2196], ["Si", 0.0, 0.0, 0.2196], ["Si", 0.1667, 0.3333, 0.2196], ["Si", 0.3333, 0.6667, 0.2196], ["Si", 0.3333, 0.1667, 0.2196], ["Si", 0.5, 0.5, 0.2196], ["Si", 0.6667, 0.8333, 0.2196], ["Si", 0.5, 1.0, 0.2196], ["Si", 0.6667, 0.3333, 0.2196], ["Si", 0.8333, 0.6667, 0.2196], ["Si", 0.8333, 0.1667, 0.2196], ["C", 0.1667, 0.6667, 0.2334], ["C", 0.3333, 0.0, 0.2334], ["C", 0.1667, 0.1667, 0.2334], ["C", 0.3333, 0.5, 0.2334], ["C", 0.5, 0.8333, 0.2334], ["C", 0.5, 0.3333, 0.2334], ["C", 0.6667, 0.6667, 0.2334], ["C", 0.8333, 0.0, 0.2334], ["C", 0.6667, 0.1667, 0.2334], ["C", 0.8333, 0.5, 0.2334], ["C", 0.0, 0.8333, 0.2334], ["C", 0.0, 0.3333, 0.2334], ["H", 0.1667, 0.6667, 0.2567], ["H", 0.3333, 0.0, 0.2567], ["H", 0.1667, 0.1667, 0.2567], ["H", 0.3333, 0.5, 0.2567], ["H", 0.5, 0.8333, 0.2567], ["H", 0.5, 0.3333, 0.2567], ["H", 0.6667, 0.6667, 0.2567], ["H", 0.8333, 0.0, 0.2567], ["H", 0.6667, 0.1667, 0.2567], ["H", 0.8333, 0.5, 0.2567], ["H", 0.0, 0.8333, 0.2567], ["H", 0.0, 0.3333, 0.2567], ["O", 0.0318, 0.5513, 0.7728], ["La", 0.638, 0.6249, 0.9281], ["O", 0.1029, 0.2589, 0.9045], ["O", 0.5966, 0.808, 0.7095], ["O", 0.3506, 0.8023, 0.7507], ["N", 0.9196, 0.4267, 0.8397], ["O", 0.2073, 0.2341, 0.7833], ["Lu", 0.6794, 0.9776, 0.8683], ["La", 0.0038, 0.6641, 0.9283], ["O", 0.7115, 0.4533, 0.8028], ["O", 0.4662, 0.9015, 0.8912], ["La", 0.9819, 0.9416, 0.8623], ["O", 0.6601, 0.9518, 0.7859], ["O", 0.2123, 0.7562, 0.8334], ["N", 0.9163, 0.0924, 0.7092], ["Lu", 0.9729, 0.9145, 0.7165], ["La", 0.8933, 0.0674, 0.9323], ["O", 0.9434, 0.4619, 0.7017], ["La", 0.354, 0.0072, 0.8633], ["Lu", 0.842, 0.5581, 0.6656], ["O", 0.0166, 0.9974, 0.9648], ["Lu", 0.9981, 0.1311, 0.6618], ["O", 0.9067, 0.779, 0.8228], ["N", 0.6428, 0.4084, 0.6905], ["La", 0.66, 0.1984, 0.6699], ["La", 0.1552, 0.4118, 0.7969], ["O", 0.1846, 0.626, 0.9097], ["La", 0.4251, 0.0517, 0.7392], ["N", 0.354, 0.1665, 0.6358], ["La", 0.226, 0.957, 0.6604], ["Lu", 0.9764, 0.2862, 0.8659], ["O", 0.1188, 0.9139, 0.9024], ["O", 0.9949, 0.5299, 0.6341], ["N", 0.8882, 0.0834, 0.8427], ["O", 0.5264, 0.4448, 0.845], ["N", 0.1708, 0.3266, 0.6391], ["Lu", 0.9575, 0.2931, 0.7295], ["O", 0.6595, 0.3506, 0.9656], ["La", 0.4946, 0.8254, 0.6674], ["O", 0.32, 0.67, 0.6333], ["O", 0.7718, 0.8752, 0.8958], ["La", 0.2411, 0.0583, 0.9413], ["O", 0.4369, 0.0058, 0.6894], ["La", 0.3076, 0.6492, 0.8663], ["La", 0.4175, 0.8271, 0.9383], ["O", 0.2886, 0.6933, 0.6942], ["O", 0.449, 0.2924, 0.7477], ["O", 0.3193, 0.6278, 0.9661], ["Lu", 0.2278, 0.2174, 0.7351], ["O", 0.6877, 0.3583, 0.633], ["Lu", 0.1991, 0.4577, 0.9344], ["O", 0.2351, 0.12, 0.845], ["O", 0.1551, 0.298, 0.9659], ["La", 0.711, 0.4223, 0.7371], ["O", 0.4872, 0.488, 0.964], ["O", 0.8273, 0.8521, 0.7533], ["O", 0.5392, 0.7868, 0.8422], ["O", 0.2017, 0.4106, 0.8487], ["O", 0.8318, 0.6701, 0.9625], ["N", 0.2011, 0.4024, 0.7209], ["O", 0.0111, 0.4946, 0.9621], ["La", 0.1175, 0.6922, 0.7298], ["O", 0.5106, 0.5341, 0.6331], ["O", 0.9921, 0.7525, 0.6921], ["O", 0.7972, 0.1713, 0.8982], ["O", 0.1888, 0.1091, 0.6904], ["La", 0.6275, 0.6607, 0.8137], ["N", 0.7001, 0.1974, 0.7394], ["Lu", 0.7229, 0.9734, 0.7391], ["La", 0.4263, 0.271, 0.8012], ["O", 0.9455, 0.2099, 0.7734], ["O", 0.4678, 0.0805, 0.7931], ["La", 0.416, 0.8288, 0.7986], ["La", 0.4104, 0.3529, 0.6665], ["Lu", 0.7088, 0.3993, 0.8539], ["O", 0.4958, 0.0402, 0.9638], ["O", 0.8339, 0.6853, 0.6321], ["La", 0.3326, 0.328, 0.8776], ["O", 0.5986, 0.1699, 0.8507], ["N", 0.1891, 0.8352, 0.9608], ["O", 0.0164, 0.9853, 0.6335], ["O", 0.8121, 0.1715, 0.9639], ["La", 0.9891, 0.0015, 0.7879], ["La", 0.1391, 0.4914, 0.6679], ["La", 0.7414, 0.1935, 0.7983], ["O", 0.6564, 0.8333, 0.9607], ["La", 0.6569, 0.2453, 0.9249], ["O", 0.4158, 0.1756, 0.9043], ["La", 0.4104, 0.6153, 0.7355], ["Lu", 0.9753, 0.6131, 0.8128], ["N", 0.4113, 0.5885, 0.788], ["O", 0.491, 0.9926, 0.6334], ["N", 0.143, 0.9742, 0.7478], ["O", 0.3977, 0.5434, 0.9068], ["O", 0.7394, 0.4815, 0.9005], ["N", 0.8246, 0.1477, 0.6394]]}, "definitions": "The barrier for holes is the channel's valence edge less the insulator's, and that for electrons is the insulator's conduction edge less the channel's. By our own rule, the glass's valence edge passes over one filled level for every 20 anions, which in oxides usually puts it 0.2 to 0.7 eV under the highest, and with nitrogen can put it further. Its conduction edge passes over up to as many empty levels that are spread over fewer than ten atoms.", "notes_on_the_results": {"caveats": ["Half or more of this design's stacks partly crystallised, so its mean barriers aren't those of a wholly amorphous insulator."]}, "run_times": ["r²SCAN and HSE06 on the channel's crystal (8 atoms): 8 s on 16 vCPUs (Intel Xeon).", "melt, quench and vibrations of the glass with PET-MAD, 6 runs (95 atoms): 1,279 to 1,989 s each on 4 vCPUs (AMD EPYC).", "r²SCAN relaxation of the glass in the DFT code, 6 runs (95 atoms): 435 to 1,860 s each on 16 vCPUs (Intel Xeon).", "levels of the glass in the DFT code, once with HSE06 and twice with dielectric-dependent PBE0, 6 runs (95 atoms): 845 to 1,136 s each on 16 vCPUs (Intel Xeon).", "melt and quench of the insulator on the channel with PET-MAD, 10 runs (264 atoms): 1,135 to 1,459 s each on 16 vCPUs (AMD EPYC).", "r²SCAN relaxation of the stack in the DFT code, 10 runs (360 atoms): 376 to 1,543 s each on 16 vCPUs (Intel Xeon)."]}